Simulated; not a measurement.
{"formula": "Li2ZrF6", "space_group": "P-31m", "property": "relaxed structure and ground state", "method": {"name": "optB86b-vdW", "program": "VASP 6.6.1", "in_general": "The crystal is relaxed with density functional theory in VASP, a plane-wave PAW code, using optB86b-vdW, a nonlocal van der Waals functional, with spin. DFT starts from a learned potential's guess (PET-MAD or PET-OMat) where that lies near the starting structure, and from the starting structure too where the guess goes far. A few collinear magnetic orders are tried wherever a moment survives, and the relaxation keeps the starting symmetry unless such an order lowers it. All this is at 0 K, for perfectly ordered crystals, without zero-point energy, spin–orbit coupling or a Hubbard U. VASP gives the energies, forces and stresses, and our own optimiser moves the atoms and the cell, with the stress corrected for the finite cutoff."}, "values": {"volume_Å3_per_atom": 11.16, "density_g_per_cm3": 3.62, "formation_energy_eV_per_atom": -3.561, "band_gap_eV": 6.81, "least_direct_gap_eV": 6.89, "magnetic_order": "none"}, "structure": {"cell": {"a": 4.987, "c": 4.662}, "sites": [["Li", "2c", "1/3", "2/3", 0], ["Zr", "1b", 0, 0, 0.5], ["F", "6k", 0.3294, 0, 0.2442]], "relaxed_in": "optB86b-vdW", "starting_structure": "a measured one from the Crystallography Open Database", "before_relaxation": {"space_group": "P-31m", "cell": {"a": 4.973, "c": 4.658}, "sites": [["Li", "2c", "1/3", "2/3", 0], ["Zr", "1b", 0, 0, 0.5], ["F", "6k", 0.3276, 0, 0.245]]}}, "measured": ["Measured at an unlisted temperature: a = 4.973 Å and c = 4.658 Å (Brunton, Acta Crystallographica B 29, 2294, 1973; COD 2106851). The relaxed volume is 0.7% larger. In the measured cell, the relaxed fractional coordinates put every atom within 0.01 Å of its measured place."], "notes_on_the_results": {"notes": ["Relaxed Li₂ZrF₆: space group P-31m, 9 atoms in the primitive cell, 11.16 Å³ per atom, 3.62 g/cm³", "Neighbours: Li has 6 F at 2.02 Å [LiF₆ octahedron]. Zr has 6 F at 2.03 Å [ZrF₆ octahedron]. F has 2 Li at 2.02 Å and 1 Zr at 2.03 Å. The shortest Li–Li distance is 2.88 Å and Li–Zr 3.70 Å.", "Formation energy: −3.561 eV per atom, from bcc Li (space group Im-3m), hcp Zr (space group P6_3/mmc) and F₂ molecules.", "Magnetism: no moments survive from a start with parallel spins.", "Band gap (optB86b-vdW): 6.81 eV, indirect, from Γ to M. The least direct gap is 6.89 eV, at a point near k = (0.44, 0, 0). Here k is in the reciprocal axes of the conventional cell."]}, "run_times": {"this_calculation": ["VASP, optB86b-vdW single point, 2 runs (9 atoms): 35 s (4×4×4 k-mesh, spin-polarised, light settings) and 44 s (252 k-points) on 16 vCPUs (AMD EPYC).", "The learned potential PET-OMat, finite-difference Hessian to precondition DFT's relaxation (9 atoms): 10 s on 4 vCPUs (AMD EPYC).", "VASP, optB86b-vdW relaxation (9 atoms, 4×4×4 k-mesh, 3 steps): 52 s on 16 vCPUs (AMD EPYC).", "VASP, optB86b-vdW single point with band energies (9 atoms, 96 k-points, bands at 162 k-points): 77 s on 16 vCPUs (AMD EPYC).", "Together these used 56 vCPU-minutes."]}}